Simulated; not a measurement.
{"formula": "CdV2O6", "space_group": "C2/m", "property": "point defect", "of": {"defect": "Si on V's site"}, "method": {"name": "HSE06 supercell at one k-point, with the atoms held where r²SCAN left them after a search in PBEsol, and corrected for its size", "program": "VASP 6.6.1, with our DFT code for the band gap and the permittivities, and pydefect 0.10.1 for the correction"}, "notes": ["Charges from +3 to −1 were calculated, in a supercell of 72 atoms whose images lie 9.9 Å apart. There, at one mean-value k-point, away from Γ, VASP relaxed 17 defect structures with PBEsol, and then, with r²SCAN, the best at each charge that the defect held. A relaxation stops, often at its first step in the second functional, once it is predicted to gain under 4 meV more in the first or 8 meV in the second, and that gain is counted. One that runs out of steps may have up to 50 meV left. The size correction (after Kumagai and Oba) uses a static permittivity of 9 to 27 by axis.", "This Si has no valence electron left to give once the defect's charge is −1, so at +1 the further holes are on the host's atoms. Only the nearest neighbours are listed, so longer bonds may be left out.", "In such a compound of V, HSE06's gap may be too wide as well as too narrow, and the levels' depths err with it.", "The remaining notes are on the crystal's structure and ground state.", "In our tests on thirteen oxides of pentavalent V, the gap in r²SCAN was from 13% narrower than the measured one to 30% wider, and more often wider."], "caution": "Some of these results are doubtful; see the notes after them.", "values": {"host_band_gap_eV": 3.69, "stable_charges": [2, 1, -1], "transition_levels": [{"charges": "+2/+1", "above_valence_band_eV": 0.66, "below_conduction_band_eV": 3.03}, {"charges": "+1/-1", "above_valence_band_eV": 1.58, "below_conduction_band_eV": 2.1}]}, "structure": {"cell": {"a": 9.403, "b": 3.538, "c": 6.979, "beta": 112.48}, "sites": [["Cd", "2a", 0, 0, 0], ["V", "4i", 0.1863, 0, 0.6398], ["O", "4i", 0.0298, 0, 0.6976], ["O", "4i", 0.3051, 0, 0.4361], ["O", "4i", 0.3338, 0, 0.8706]], "relaxed_in": "r²SCAN", "starting_structure": "a measured one from the Crystallography Open Database"}, "ground_state": {"method": "r²SCAN", "program": "our DFT code", "energy_above_hull_meV_per_atom": 0, "magnetic_order": "none"}, "notes_on_the_results": {"notes": ["VASP then ran HSE06 on four of the defect's structures and on the perfect cell, with the atoms held. Those are the states that were stable in r²SCAN or might become so, and the hybrid hasn't tested any other charge. The valence-band top is the perfect cell's highest level, moved by r²SCAN's step from its k-point to the true top, and the gap of 3.7 eV is HSE06's by our DFT code.", "As the Fermi level rises through the gap, the defect's charge goes from +2 to +1, then −1. (+2/+1) lies 0.66 eV above the valence-band top and 3.03 eV below the conduction-band bottom. (+1/−1) lies 1.58 eV above the valence-band top and 2.10 eV below the conduction-band bottom. It takes more than one electron at once (negative U), and there the charge 0 lies 0.22 eV higher.", "Counting from the valence-band top, the study from r²SCAN's energies, in the same gap, has (+2/+1) at 0.67 eV; (+1/−1) at 1.38 eV.", "At a charge of −1, it has 5 O at 1.64 to 1.86 Å, where V had 4 O at 1.67 to 1.86 Å. At a charge of +1, it has 6 O at 1.71 to 1.85 Å, where V had 4 O at 1.67 to 1.86 Å, and lies 0.5 Å off the site, and one O atom has moved 0.9 Å off its site, and two O have formed a bond of 1.53 Å. At a charge of +2, with one unpaired electron and 87% of the atoms' spin on two O, it has 6 O at 1.69 to 1.95 Å, where V had 4 O at 1.67 to 1.86 Å, and lies 0.6 Å off the site, and one O atom has moved 1.0 Å off its site, and two O have formed a bond of 1.40 Å.", "At a charge of +2, HSE06 leaves a force of 2.0 eV/Å, net of any in the perfect cell, on an atom, so that state might gain up to some tenths of an eV by relaxing.", "Another form of this crystal is 1 meV per atom lower, so this one may be unstable to a distortion that this supercell can't hold."], "on_the_method": {"known_error": "Only two deep acceptors' levels were checked, which were 0.06 and 0.13 eV deeper than measured."}}, "run_times": {"this_property": ["Our DFT code, r²SCAN single point (9 atoms, 100 k-points): 6 s on 4 vCPUs (Intel Xeon 6975P-C).", "Our DFT code, HSE06 single point with band energies (9 atoms, 100 k-points, bands at 6 k-points): 36 s on 16 vCPUs (AMD EPYC).", "Our DFT code, r²SCAN single point with band energies (9 atoms, 225 k-points, bands at 4 k-points): 15 s on 4 vCPUs (Intel Xeon Platinum 8259CL).", "Our DFT code, r²SCAN DFPT Γ-point phonons, permittivity and Born charges with their ground state (9 atoms, 144 k-points, further k-points of its own for the field's response): 14 s on 16 vCPUs (AMD EPYC).", "pydefect, finite-size charge corrections, 21 runs: 2 to 4 s each on 4 vCPUs (AMD EPYC), summing to 52 s.", "Its runs, timed or not, include those on the perfect crystal, and the semilocal search for the defect's structures."]}}